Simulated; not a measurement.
{"formula": "ScCoSn", "space_group": "Cmcm", "property": "electric field gradients and quadrupole couplings", "method": {"name": "r²SCAN", "program": "dft", "known_error": "In our tests on 74 crystals, none a known magnet or with a U, 83 quadrupole couplings lay typically 10% from the measured ones, but small ones can be far off, and in four salts with nearly degenerate d orbitals Fe's Mössbauer splittings were mostly 1.6 to 3 times too large."}, "notes": ["The gradients are for atoms at rest. Vzz is the tensor's principal value of largest size. A coupling is the size of eQVzz/h, for the isotope's tabulated quadrupole moment Q (Stone, IAEA, INDC(NDS)-0833, 2021).", "Spin–orbit coupling is left out, which can move the gradients at and beside Sn. In our tests it moved some heavy elements' by next to nothing, and Bi's in Bi₂Se₃ by over half.", "The gradients are those of the magnetic state, whose order, uneven filling of the orbitals or slight distortion can give a site a gradient or an asymmetry that the structure's symmetry forbids. Where it makes a site's atoms differ, the largest is given. An NQR line leaves out the hyperfine field of that order, which would split it.", "The remaining notes are on the crystal's structure and ground state.", "r²SCAN puts the magnetic metals Cr, Fe and Co too low in energy beside many of their compounds, so one that has been made can seem unstable, most of all where that element is among its competing phases.", "r²SCAN can give a metal moments that are too large, or that the real one lacks, and can choose the wrong order."], "caution": "Some of these results are doubtful; see the notes after them.", "structure": {"cell": {"a": 4.263, "b": 11.609, "c": 4.339}, "sites": [["Sc", "4c", 0, 0.108, 0.25], ["Co", "4c", 0, 0.7543, 0.25], ["Sn", "4c", 0, 0.3822, 0.25]], "relaxed_in": "r²SCAN", "starting_structure": "a calculated one from the Alexandria database"}, "values": {"sites": {"Sc": {"Vzz_1e21_V_per_m2": 1.21, "asymmetry": 0.06, "Vzz_axis": "along b", "isotope": "45Sc", "quadrupole_coupling_size_MHz": 6.44, "highest_NQR_line_MHz": 1.38}, "Co": {"Vzz_1e21_V_per_m2": -1.15, "asymmetry": 0.36, "isotope": "59Co", "quadrupole_coupling_size_MHz": 11.6, "highest_NQR_line_MHz": 2.46}, "Sn": {"Vzz_1e21_V_per_m2": 10.3, "asymmetry": 0.91}}}, "ground_state": {"method": "r²SCAN", "program": "dft", "energy_above_hull_meV_per_atom": 57, "magnetic_order": "antiferromagnetic"}, "notes_on_the_results": {"notes": ["At Co and Sn, a coarser mesh of k-points may change the gradient by up to a quarter, or by 0.04 × 10²¹ V/m² where it is small.", "Where the asymmetry is near 1, Vzz's sign and axis say little.", "The remaining notes are on the crystal's structure and ground state.", "Another structure of this formula, one from the Materials Project in space group Pnma, lies 35 meV per atom below the crystal."]}, "run_times": {"this_property": ["r²SCAN single point with electric field gradients, 2 runs (12 atoms, spin-polarised): 40 s (384 k-points) and 65 s (880 k-points) on 16 vCPUs (Intel Xeon)."]}}